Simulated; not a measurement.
{"series": "A molecule breaks one of a surface atom's bonds (the etchant: H₂O; the proton's relay: none; the surface: Ge(111), with one F on each top Ge atom; the site: 1; the atom's end groups at first: F; the kind of bond: one to the solid; the earlier steps' gas: F₂)", "what_changes": "the number of earlier steps on that atom", "about": "These values are gathered from the members' own records, and the series may have further members that aren't given here. A pair of members is compared in the methods that have both. The methods disagree on it if two put it in opposite orders, each by more than any stated margin, and it's otherwise too close to tell if one is within that margin. Signs are counted likewise. A percentage is null where the mean size is within the margin. Agreement between methods doesn't show that they're right.", "quantities": [{"quantity": "the barrier from the lowest earlier minimum on the surface to the saddle, in eV", "methods_and_checks": [{"for": ["1, (*Ge)₂GeF₂, bond to *Ge (a back bond)"], "about": "Plane-wave PAW DFT on slabs in VASP 6.6.1, with no zero-point terms. A learned potential proposed the structures, r²SCAN+rVV10 converged them, and any other method is a single point on those. Where 17 saddles from the same search were set against experiments, mostly for small molecules on silicon and metals, r²SCAN+rVV10's energy from the gas was off by 0.38 eV on average (70% of their mean size), and too low in 16. Against seven measured activation energies of eliminations from silanes, halodisilanes and germanes in the gas, r²SCAN+rVV10 with zero-point terms was off by 0.18 eV on average (8%), and missed our mark on the changes between like reactions (0.28 eV off, or about 100% of their mean size). On those molecules ωB97M-V (7%) and CCSD(T) (5%) met our marks. The highest step of one atom's removal didn't predict the measured activation energies of eight whole etches of Si and SiO₂, and missed our mark. Three of those, all by halogens or their atoms, had a stage for which no path to a stable product was found, and the other five were off by 0.8 eV on average (about 80%). These checks, and any counts of repeated searches, are from calculations in our DFT code, another code. The quickest 26 of 28 steps that were searched afresh in both codes had the same sort of outcome, though in one a search found only a part of the path. Their r²SCAN+rVV10 barriers and other energies differed by a mean 0.018 eV (under 2%), and by at most 0.05 eV but for two reaction energies (0.13 and 0.28 eV), whose searches probably found different products. The other 2 weren't compared. RPBE has no dispersion term, so can put a state that dispersion binds, as it does a large adsorbed molecule, far too high. The methods' agreement is therefore also counted without it. A value “on a cluster” is a hybrid's on the slab, corrected to the named method on a cluster that is cut from it, and so isn't independent of that hybrid's."}, {"for": ["2, (*Ge)GeF₃, bond to *Ge (a back bond)"], "about": "Plane-wave PAW DFT on slabs in VASP 6.6.1, with no zero-point terms. A learned potential proposed the structures, r²SCAN+rVV10 converged them, and any other method is a single point on those. Where 17 saddles from the same search were set against experiments, mostly for small molecules on silicon and metals, r²SCAN+rVV10's energy from the gas was off by 0.38 eV on average (70% of their mean size), and too low in 16. Against seven measured activation energies of eliminations from silanes, halodisilanes and germanes in the gas, r²SCAN+rVV10 with zero-point terms was off by 0.18 eV on average (8%), and missed our mark on the changes between like reactions (0.28 eV off, or about 100% of their mean size). On those molecules ωB97M-V (7%) and CCSD(T) (5%) met our marks. The highest step of one atom's removal didn't predict the measured activation energies of eight whole etches of Si and SiO₂, and missed our mark. Three of those, all by halogens or their atoms, had a stage for which no path to a stable product was found, and the other five were off by 0.8 eV on average (about 80%). These checks, and any counts of repeated searches, are from calculations in our DFT code, another code. The quickest 26 of 28 steps that were searched afresh in both codes had the same sort of outcome, though in one a search found only a part of the path. Their r²SCAN+rVV10 barriers and other energies differed by a mean 0.018 eV (under 2%), and by at most 0.05 eV but for two reaction energies (0.13 and 0.28 eV), whose searches probably found different products. The other 2 weren't compared. RPBE has no dispersion term, so can put a state that dispersion binds, as it does a large adsorbed molecule, far too high. The methods' agreement is therefore also counted without it."}], "members": [{"member": "1, (*Ge)₂GeF₂, bond to *Ge (a back bond)", "note": "Its own record lists a doubt. In the surface before the step F74 lies 1.8 Å under Ge46, where it may not get directly from the gas.", "r²SCAN+rVV10": 1.22, "HSE06-D3(BJ)": 1.29, "rev-vdW-DF2": 1.21, "RPBE": 1.17, "ωB97M-V on a cluster": 1.32}, {"member": "2, (*Ge)GeF₃, bond to *Ge (a back bond)", "note": "Its own record lists a doubt. In the surface before the step F76 lies 2.4 Å under Ge46, where it may not get directly from the gas. Earlier steps left its group in a pit, and the value includes the relief of any strain there.", "r²SCAN+rVV10": 0.95, "HSE06-D3(BJ)": 0.83, "rev-vdW-DF2": 0.84, "RPBE": 0.49}], "agreement": {"margin": 0.03, "all methods but RPBE and ωB97M-V on a cluster": {"on_each_member's_sign": {"agree": 2, "disagree": 0}, "on_each_pair's_order": {"agree": 1, "disagree": 0}}, "all methods": {"on_each_member's_sign": {"agree": 2, "disagree": 0}, "on_each_pair's_order": {"agree": 1, "disagree": 0}}, "HSE06-D3(BJ) against r²SCAN+rVV10": {"on_each_member's_sign": {"agree": 2, "disagree": 0}, "on_each_pair's_order": {"agree": 1, "disagree": 0}, "mean_difference": -0.025, "mean_absolute_difference_as_percent_of_the_mean_size": 8.8, "mean_absolute_difference_in_changes_between_members_as_percent_of_their_mean_size": 70.4}, "rev-vdW-DF2 against r²SCAN+rVV10": {"on_each_member's_sign": {"agree": 2, "disagree": 0}, "on_each_pair's_order": {"agree": 1, "disagree": 0}, "mean_difference": -0.06, "mean_absolute_difference_as_percent_of_the_mean_size": 5.5, "mean_absolute_difference_in_changes_between_members_as_percent_of_their_mean_size": 37.0}, "RPBE against r²SCAN+rVV10": {"on_each_member's_sign": {"agree": 2, "disagree": 0}, "on_each_pair's_order": {"agree": 1, "disagree": 0}, "mean_difference": -0.255, "mean_absolute_difference_as_percent_of_the_mean_size": 23.5, "mean_absolute_difference_in_changes_between_members_as_percent_of_their_mean_size": 151.9}}}, {"quantity": "the largest rise on the whole way from the reactants to the products, any desorption included, in eV", "methods_and_checks": [{"for": ["1, (*Ge)₂GeF₂, bond to *Ge (a back bond)"], "about": "Plane-wave PAW DFT on slabs in VASP 6.6.1, with no zero-point terms. A learned potential proposed the structures, r²SCAN+rVV10 converged them, and any other method is a single point on those. Where 17 saddles from the same search were set against experiments, mostly for small molecules on silicon and metals, r²SCAN+rVV10's energy from the gas was off by 0.38 eV on average (70% of their mean size), and too low in 16. Against seven measured activation energies of eliminations from silanes, halodisilanes and germanes in the gas, r²SCAN+rVV10 with zero-point terms was off by 0.18 eV on average (8%), and missed our mark on the changes between like reactions (0.28 eV off, or about 100% of their mean size). On those molecules ωB97M-V (7%) and CCSD(T) (5%) met our marks. The highest step of one atom's removal didn't predict the measured activation energies of eight whole etches of Si and SiO₂, and missed our mark. Three of those, all by halogens or their atoms, had a stage for which no path to a stable product was found, and the other five were off by 0.8 eV on average (about 80%). These checks, and any counts of repeated searches, are from calculations in our DFT code, another code. The quickest 26 of 28 steps that were searched afresh in both codes had the same sort of outcome, though in one a search found only a part of the path. Their r²SCAN+rVV10 barriers and other energies differed by a mean 0.018 eV (under 2%), and by at most 0.05 eV but for two reaction energies (0.13 and 0.28 eV), whose searches probably found different products. The other 2 weren't compared. RPBE has no dispersion term, so can put a state that dispersion binds, as it does a large adsorbed molecule, far too high. The methods' agreement is therefore also counted without it. A value “on a cluster” is a hybrid's on the slab, corrected to the named method on a cluster that is cut from it, and so isn't independent of that hybrid's."}, {"for": ["2, (*Ge)GeF₃, bond to *Ge (a back bond)"], "about": "Plane-wave PAW DFT on slabs in VASP 6.6.1, with no zero-point terms. A learned potential proposed the structures, r²SCAN+rVV10 converged them, and any other method is a single point on those. Where 17 saddles from the same search were set against experiments, mostly for small molecules on silicon and metals, r²SCAN+rVV10's energy from the gas was off by 0.38 eV on average (70% of their mean size), and too low in 16. Against seven measured activation energies of eliminations from silanes, halodisilanes and germanes in the gas, r²SCAN+rVV10 with zero-point terms was off by 0.18 eV on average (8%), and missed our mark on the changes between like reactions (0.28 eV off, or about 100% of their mean size). On those molecules ωB97M-V (7%) and CCSD(T) (5%) met our marks. The highest step of one atom's removal didn't predict the measured activation energies of eight whole etches of Si and SiO₂, and missed our mark. Three of those, all by halogens or their atoms, had a stage for which no path to a stable product was found, and the other five were off by 0.8 eV on average (about 80%). These checks, and any counts of repeated searches, are from calculations in our DFT code, another code. The quickest 26 of 28 steps that were searched afresh in both codes had the same sort of outcome, though in one a search found only a part of the path. Their r²SCAN+rVV10 barriers and other energies differed by a mean 0.018 eV (under 2%), and by at most 0.05 eV but for two reaction energies (0.13 and 0.28 eV), whose searches probably found different products. The other 2 weren't compared. RPBE has no dispersion term, so can put a state that dispersion binds, as it does a large adsorbed molecule, far too high. The methods' agreement is therefore also counted without it."}], "members": [{"member": "1, (*Ge)₂GeF₂, bond to *Ge (a back bond)", "note": "Its own record lists a doubt. In the surface before the step F74 lies 1.8 Å under Ge46, where it may not get directly from the gas.", "r²SCAN+rVV10": 1.22, "HSE06-D3(BJ)": 1.29, "rev-vdW-DF2": 1.21, "RPBE": 1.17, "ωB97M-V on a cluster": 1.32}, {"member": "2, (*Ge)GeF₃, bond to *Ge (a back bond)", "note": "Its own record lists a doubt. In the surface before the step F76 lies 2.4 Å under Ge46, where it may not get directly from the gas. Earlier steps left its group in a pit, and the value includes the relief of any strain there.", "r²SCAN+rVV10": 1.02, "HSE06-D3(BJ)": 0.83, "rev-vdW-DF2": 0.84, "RPBE": 0.49}], "agreement": {"margin": 0.03, "all methods but RPBE and ωB97M-V on a cluster": {"on_each_member's_sign": {"agree": 2, "disagree": 0}, "on_each_pair's_order": {"agree": 1, "disagree": 0}}, "all methods": {"on_each_member's_sign": {"agree": 2, "disagree": 0}, "on_each_pair's_order": {"agree": 1, "disagree": 0}}, "HSE06-D3(BJ) against r²SCAN+rVV10": {"on_each_member's_sign": {"agree": 2, "disagree": 0}, "on_each_pair's_order": {"agree": 1, "disagree": 0}, "mean_difference": -0.06, "mean_absolute_difference_as_percent_of_the_mean_size": 11.6, "mean_absolute_difference_in_changes_between_members_as_percent_of_their_mean_size": 130.0}, "rev-vdW-DF2 against r²SCAN+rVV10": {"on_each_member's_sign": {"agree": 2, "disagree": 0}, "on_each_pair's_order": {"agree": 1, "disagree": 0}, "mean_difference": -0.095, "mean_absolute_difference_as_percent_of_the_mean_size": 8.5, "mean_absolute_difference_in_changes_between_members_as_percent_of_their_mean_size": 85.0}, "RPBE against r²SCAN+rVV10": {"on_each_member's_sign": {"agree": 2, "disagree": 0}, "on_each_pair's_order": {"agree": 1, "disagree": 0}, "mean_difference": -0.29, "mean_absolute_difference_as_percent_of_the_mean_size": 25.9, "mean_absolute_difference_in_changes_between_members_as_percent_of_their_mean_size": 240.0}}}, {"quantity": "the saddle's energy from the gas, in eV", "methods_and_checks": [{"for": ["1, (*Ge)₂GeF₂, bond to *Ge (a back bond)"], "about": "Plane-wave PAW DFT on slabs in VASP 6.6.1, with no zero-point terms. A learned potential proposed the structures, r²SCAN+rVV10 converged them, and any other method is a single point on those. Where 17 saddles from the same search were set against experiments, mostly for small molecules on silicon and metals, r²SCAN+rVV10's energy from the gas was off by 0.38 eV on average (70% of their mean size), and too low in 16. Against seven measured activation energies of eliminations from silanes, halodisilanes and germanes in the gas, r²SCAN+rVV10 with zero-point terms was off by 0.18 eV on average (8%), and missed our mark on the changes between like reactions (0.28 eV off, or about 100% of their mean size). On those molecules ωB97M-V (7%) and CCSD(T) (5%) met our marks. The highest step of one atom's removal didn't predict the measured activation energies of eight whole etches of Si and SiO₂, and missed our mark. Three of those, all by halogens or their atoms, had a stage for which no path to a stable product was found, and the other five were off by 0.8 eV on average (about 80%). These checks, and any counts of repeated searches, are from calculations in our DFT code, another code. The quickest 26 of 28 steps that were searched afresh in both codes had the same sort of outcome, though in one a search found only a part of the path. Their r²SCAN+rVV10 barriers and other energies differed by a mean 0.018 eV (under 2%), and by at most 0.05 eV but for two reaction energies (0.13 and 0.28 eV), whose searches probably found different products. The other 2 weren't compared. RPBE has no dispersion term, so can put a state that dispersion binds, as it does a large adsorbed molecule, far too high. The methods' agreement is therefore also counted without it. A value “on a cluster” is a hybrid's on the slab, corrected to the named method on a cluster that is cut from it, and so isn't independent of that hybrid's."}, {"for": ["2, (*Ge)GeF₃, bond to *Ge (a back bond)"], "about": "Plane-wave PAW DFT on slabs in VASP 6.6.1, with no zero-point terms. A learned potential proposed the structures, r²SCAN+rVV10 converged them, and any other method is a single point on those. Where 17 saddles from the same search were set against experiments, mostly for small molecules on silicon and metals, r²SCAN+rVV10's energy from the gas was off by 0.38 eV on average (70% of their mean size), and too low in 16. Against seven measured activation energies of eliminations from silanes, halodisilanes and germanes in the gas, r²SCAN+rVV10 with zero-point terms was off by 0.18 eV on average (8%), and missed our mark on the changes between like reactions (0.28 eV off, or about 100% of their mean size). On those molecules ωB97M-V (7%) and CCSD(T) (5%) met our marks. The highest step of one atom's removal didn't predict the measured activation energies of eight whole etches of Si and SiO₂, and missed our mark. Three of those, all by halogens or their atoms, had a stage for which no path to a stable product was found, and the other five were off by 0.8 eV on average (about 80%). These checks, and any counts of repeated searches, are from calculations in our DFT code, another code. The quickest 26 of 28 steps that were searched afresh in both codes had the same sort of outcome, though in one a search found only a part of the path. Their r²SCAN+rVV10 barriers and other energies differed by a mean 0.018 eV (under 2%), and by at most 0.05 eV but for two reaction energies (0.13 and 0.28 eV), whose searches probably found different products. The other 2 weren't compared. RPBE has no dispersion term, so can put a state that dispersion binds, as it does a large adsorbed molecule, far too high. The methods' agreement is therefore also counted without it."}], "members": [{"member": "1, (*Ge)₂GeF₂, bond to *Ge (a back bond)", "note": "Its own record lists a doubt. In the surface before the step F74 lies 1.8 Å under Ge46, where it may not get directly from the gas.", "r²SCAN+rVV10": 0.57, "HSE06-D3(BJ)": 0.81, "rev-vdW-DF2": 0.63, "RPBE": 1.09, "ωB97M-V on a cluster": 0.85}, {"member": "2, (*Ge)GeF₃, bond to *Ge (a back bond)", "note": "Its own record lists a doubt. In the surface before the step F76 lies 2.4 Å under Ge46, where it may not get directly from the gas. Earlier steps left its group in a pit, and the value includes the relief of any strain there.", "r²SCAN+rVV10": 0.09, "HSE06-D3(BJ)": 0.23, "rev-vdW-DF2": 0.16, "RPBE": 0.45}], "agreement": {"margin": 0.03, "all methods but RPBE and ωB97M-V on a cluster": {"on_each_member's_sign": {"agree": 2, "disagree": 0}, "on_each_pair's_order": {"agree": 1, "disagree": 0}}, "all methods": {"on_each_member's_sign": {"agree": 2, "disagree": 0}, "on_each_pair's_order": {"agree": 1, "disagree": 0}}, "HSE06-D3(BJ) against r²SCAN+rVV10": {"on_each_member's_sign": {"agree": 2, "disagree": 0}, "on_each_pair's_order": {"agree": 1, "disagree": 0}, "mean_difference": 0.19, "mean_absolute_difference_as_percent_of_the_mean_size": 57.6, "mean_absolute_difference_in_changes_between_members_as_percent_of_their_mean_size": 20.8}, "rev-vdW-DF2 against r²SCAN+rVV10": {"on_each_member's_sign": {"agree": 2, "disagree": 0}, "on_each_pair's_order": {"agree": 1, "disagree": 0}, "mean_difference": 0.065, "mean_absolute_difference_as_percent_of_the_mean_size": 19.7, "mean_absolute_difference_in_changes_between_members_as_percent_of_their_mean_size": 2.1}, "RPBE against r²SCAN+rVV10": {"on_each_member's_sign": {"agree": 2, "disagree": 0}, "on_each_pair's_order": {"agree": 1, "disagree": 0}, "mean_difference": 0.44, "mean_absolute_difference_as_percent_of_the_mean_size": 133.3, "mean_absolute_difference_in_changes_between_members_as_percent_of_their_mean_size": 33.3}}}, {"quantity": "the adsorption energy, in eV", "methods_and_checks": [{"for": ["1, (*Ge)₂GeF₂, bond to *Ge (a back bond)"], "about": "Plane-wave PAW DFT on slabs in VASP 6.6.1, with no zero-point terms. A learned potential proposed the structures, r²SCAN+rVV10 converged them, and any other method is a single point on those. Where 17 saddles from the same search were set against experiments, mostly for small molecules on silicon and metals, r²SCAN+rVV10's energy from the gas was off by 0.38 eV on average (70% of their mean size), and too low in 16. Against seven measured activation energies of eliminations from silanes, halodisilanes and germanes in the gas, r²SCAN+rVV10 with zero-point terms was off by 0.18 eV on average (8%), and missed our mark on the changes between like reactions (0.28 eV off, or about 100% of their mean size). On those molecules ωB97M-V (7%) and CCSD(T) (5%) met our marks. The highest step of one atom's removal didn't predict the measured activation energies of eight whole etches of Si and SiO₂, and missed our mark. Three of those, all by halogens or their atoms, had a stage for which no path to a stable product was found, and the other five were off by 0.8 eV on average (about 80%). These checks, and any counts of repeated searches, are from calculations in our DFT code, another code. The quickest 26 of 28 steps that were searched afresh in both codes had the same sort of outcome, though in one a search found only a part of the path. Their r²SCAN+rVV10 barriers and other energies differed by a mean 0.018 eV (under 2%), and by at most 0.05 eV but for two reaction energies (0.13 and 0.28 eV), whose searches probably found different products. The other 2 weren't compared. RPBE has no dispersion term, so can put a state that dispersion binds, as it does a large adsorbed molecule, far too high. The methods' agreement is therefore also counted without it. A value “on a cluster” is a hybrid's on the slab, corrected to the named method on a cluster that is cut from it, and so isn't independent of that hybrid's."}, {"for": ["2, (*Ge)GeF₃, bond to *Ge (a back bond)"], "about": "Plane-wave PAW DFT on slabs in VASP 6.6.1, with no zero-point terms. A learned potential proposed the structures, r²SCAN+rVV10 converged them, and any other method is a single point on those. Where 17 saddles from the same search were set against experiments, mostly for small molecules on silicon and metals, r²SCAN+rVV10's energy from the gas was off by 0.38 eV on average (70% of their mean size), and too low in 16. Against seven measured activation energies of eliminations from silanes, halodisilanes and germanes in the gas, r²SCAN+rVV10 with zero-point terms was off by 0.18 eV on average (8%), and missed our mark on the changes between like reactions (0.28 eV off, or about 100% of their mean size). On those molecules ωB97M-V (7%) and CCSD(T) (5%) met our marks. The highest step of one atom's removal didn't predict the measured activation energies of eight whole etches of Si and SiO₂, and missed our mark. Three of those, all by halogens or their atoms, had a stage for which no path to a stable product was found, and the other five were off by 0.8 eV on average (about 80%). These checks, and any counts of repeated searches, are from calculations in our DFT code, another code. The quickest 26 of 28 steps that were searched afresh in both codes had the same sort of outcome, though in one a search found only a part of the path. Their r²SCAN+rVV10 barriers and other energies differed by a mean 0.018 eV (under 2%), and by at most 0.05 eV but for two reaction energies (0.13 and 0.28 eV), whose searches probably found different products. The other 2 weren't compared. RPBE has no dispersion term, so can put a state that dispersion binds, as it does a large adsorbed molecule, far too high. The methods' agreement is therefore also counted without it."}], "members": [{"member": "1, (*Ge)₂GeF₂, bond to *Ge (a back bond)", "note": "Its own record lists a doubt. In the surface before the step F74 lies 1.8 Å under Ge46, where it may not get directly from the gas.", "r²SCAN+rVV10": -0.65, "HSE06-D3(BJ)": -0.48, "rev-vdW-DF2": -0.58, "RPBE": -0.08, "ωB97M-V on a cluster": -0.47}, {"member": "2, (*Ge)GeF₃, bond to *Ge (a back bond)", "note": "Its own record lists a doubt. In the surface before the step F76 lies 2.4 Å under Ge46, where it may not get directly from the gas. Earlier steps left its group in a pit, and the value includes the relief of any strain there.", "r²SCAN+rVV10": -0.86, "HSE06-D3(BJ)": -0.61, "rev-vdW-DF2": -0.68, "RPBE": -0.03}], "agreement": {"margin": 0.03, "all methods but RPBE and ωB97M-V on a cluster": {"on_each_member's_sign": {"agree": 2, "disagree": 0}, "on_each_pair's_order": {"agree": 1, "disagree": 0}}, "all methods": {"on_each_member's_sign": {"agree": 1, "disagree": 0, "too_close_to_tell": 1}, "on_each_pair's_order": {"agree": 0, "disagree": 1}}, "HSE06-D3(BJ) against r²SCAN+rVV10": {"on_each_member's_sign": {"agree": 2, "disagree": 0}, "on_each_pair's_order": {"agree": 1, "disagree": 0}, "mean_difference": 0.21, "mean_absolute_difference_as_percent_of_the_mean_size": 27.8, "mean_absolute_difference_in_changes_between_members_as_percent_of_their_mean_size": 38.1}, "rev-vdW-DF2 against r²SCAN+rVV10": {"on_each_member's_sign": {"agree": 2, "disagree": 0}, "on_each_pair's_order": {"agree": 1, "disagree": 0}, "mean_difference": 0.125, "mean_absolute_difference_as_percent_of_the_mean_size": 16.6, "mean_absolute_difference_in_changes_between_members_as_percent_of_their_mean_size": 52.4}, "RPBE against r²SCAN+rVV10": {"on_each_member's_sign": {"agree": 1, "disagree": 0, "too_close_to_tell": 1}, "on_each_pair's_order": {"agree": 0, "disagree": 1}, "mean_difference": 0.7, "mean_absolute_difference_as_percent_of_the_mean_size": 92.7, "mean_absolute_difference_in_changes_between_members_as_percent_of_their_mean_size": 123.8}}}, {"quantity": "the reaction energy, in eV", "methods_and_checks": [{"for": ["1, (*Ge)₂GeF₂, bond to *Ge (a back bond)"], "about": "Plane-wave PAW DFT on slabs in VASP 6.6.1, with no zero-point terms. A learned potential proposed the structures, r²SCAN+rVV10 converged them, and any other method is a single point on those. Where 17 saddles from the same search were set against experiments, mostly for small molecules on silicon and metals, r²SCAN+rVV10's energy from the gas was off by 0.38 eV on average (70% of their mean size), and too low in 16. Against seven measured activation energies of eliminations from silanes, halodisilanes and germanes in the gas, r²SCAN+rVV10 with zero-point terms was off by 0.18 eV on average (8%), and missed our mark on the changes between like reactions (0.28 eV off, or about 100% of their mean size). On those molecules ωB97M-V (7%) and CCSD(T) (5%) met our marks. The highest step of one atom's removal didn't predict the measured activation energies of eight whole etches of Si and SiO₂, and missed our mark. Three of those, all by halogens or their atoms, had a stage for which no path to a stable product was found, and the other five were off by 0.8 eV on average (about 80%). These checks, and any counts of repeated searches, are from calculations in our DFT code, another code. The quickest 26 of 28 steps that were searched afresh in both codes had the same sort of outcome, though in one a search found only a part of the path. Their r²SCAN+rVV10 barriers and other energies differed by a mean 0.018 eV (under 2%), and by at most 0.05 eV but for two reaction energies (0.13 and 0.28 eV), whose searches probably found different products. The other 2 weren't compared. RPBE has no dispersion term, so can put a state that dispersion binds, as it does a large adsorbed molecule, far too high. The methods' agreement is therefore also counted without it. A value “on a cluster” is a hybrid's on the slab, corrected to the named method on a cluster that is cut from it, and so isn't independent of that hybrid's."}, {"for": ["2, (*Ge)GeF₃, bond to *Ge (a back bond)"], "about": "Plane-wave PAW DFT on slabs in VASP 6.6.1, with no zero-point terms. A learned potential proposed the structures, r²SCAN+rVV10 converged them, and any other method is a single point on those. Where 17 saddles from the same search were set against experiments, mostly for small molecules on silicon and metals, r²SCAN+rVV10's energy from the gas was off by 0.38 eV on average (70% of their mean size), and too low in 16. Against seven measured activation energies of eliminations from silanes, halodisilanes and germanes in the gas, r²SCAN+rVV10 with zero-point terms was off by 0.18 eV on average (8%), and missed our mark on the changes between like reactions (0.28 eV off, or about 100% of their mean size). On those molecules ωB97M-V (7%) and CCSD(T) (5%) met our marks. The highest step of one atom's removal didn't predict the measured activation energies of eight whole etches of Si and SiO₂, and missed our mark. Three of those, all by halogens or their atoms, had a stage for which no path to a stable product was found, and the other five were off by 0.8 eV on average (about 80%). These checks, and any counts of repeated searches, are from calculations in our DFT code, another code. The quickest 26 of 28 steps that were searched afresh in both codes had the same sort of outcome, though in one a search found only a part of the path. Their r²SCAN+rVV10 barriers and other energies differed by a mean 0.018 eV (under 2%), and by at most 0.05 eV but for two reaction energies (0.13 and 0.28 eV), whose searches probably found different products. The other 2 weren't compared. RPBE has no dispersion term, so can put a state that dispersion binds, as it does a large adsorbed molecule, far too high. The methods' agreement is therefore also counted without it."}], "members": [{"member": "1, (*Ge)₂GeF₂, bond to *Ge (a back bond)", "note": "Its own record lists a doubt. In the surface before the step F74 lies 1.8 Å under Ge46, where it may not get directly from the gas. It's to the lowest product found, which is at another bond or site than the path. The path's own is +0.14 eV in r²SCAN+rVV10.", "r²SCAN+rVV10": 0.01, "HSE06-D3(BJ)": 0.17, "rev-vdW-DF2": 0.13, "RPBE": 0.55}, {"member": "2, (*Ge)GeF₃, bond to *Ge (a back bond)", "note": "Its own record lists a doubt. In the surface before the step F76 lies 2.4 Å under Ge46, where it may not get directly from the gas. Earlier steps left its group in a pit, and the value includes the relief of any strain there.", "r²SCAN+rVV10": 0.16, "HSE06-D3(BJ)": 0.03, "rev-vdW-DF2": 0.13, "RPBE": -0.62}], "agreement": {"margin": 0.03, "all methods but RPBE": {"on_each_member's_sign": {"agree": 0, "disagree": 0, "too_close_to_tell": 2}, "on_each_pair's_order": {"agree": 0, "disagree": 1}}, "all methods": {"on_each_member's_sign": {"agree": 0, "disagree": 1, "too_close_to_tell": 1}, "on_each_pair's_order": {"agree": 0, "disagree": 1}}, "HSE06-D3(BJ) against r²SCAN+rVV10": {"on_each_member's_sign": {"agree": 0, "disagree": 0, "too_close_to_tell": 2}, "on_each_pair's_order": {"agree": 0, "disagree": 1}, "mean_difference": 0.015, "mean_absolute_difference_as_percent_of_the_mean_size": 170.6, "mean_absolute_difference_in_changes_between_members_as_percent_of_their_mean_size": 193.3}, "rev-vdW-DF2 against r²SCAN+rVV10": {"on_each_member's_sign": {"agree": 1, "disagree": 0, "too_close_to_tell": 1}, "on_each_pair's_order": {"agree": 0, "disagree": 0, "too_close_to_tell": 1}, "mean_difference": 0.045, "mean_absolute_difference_as_percent_of_the_mean_size": 88.2, "mean_absolute_difference_in_changes_between_members_as_percent_of_their_mean_size": 100.0}, "RPBE against r²SCAN+rVV10": {"on_each_member's_sign": {"agree": 0, "disagree": 1, "too_close_to_tell": 1}, "on_each_pair's_order": {"agree": 0, "disagree": 1}, "mean_difference": -0.12, "mean_absolute_difference_as_percent_of_the_mean_size": 776.5, "mean_absolute_difference_in_changes_between_members_as_percent_of_their_mean_size": 880.0}}}]}